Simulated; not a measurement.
{"formula": "K2Nd(NO3)5·2H2O", "space_group": "Fdd2", "property": "surface energy and band edges", "of": {"face": "(1 1 1)", "terminations": ["O, with half a plane of O at 0.24 Å and 2 O at 0.36 Å beneath it as cut", "half a plane of O, with O at 0.83 Å beneath it as cut"]}, "method": {"name": "r²SCAN on a slab", "program": "our DFT code"}, "notes": ["The cut isn't flat, but goes round some atoms.", "The cut breaks 13.7 K–O (2.73 to 3.06 Å) bonds per nm², besides 2.1 H···O (1.87 to 1.88 Å) hydrogen bonds, for the two new faces together.", "The slab's two sides differ, so its energy and stress are their means, and any pair of numbers is in the order of the terminations.", "The slab is bare and stoichiometric. A learned potential (PET-OMat) chose its cut.", "The remaining notes are on the crystal's structure and ground state.", "Nd is calculated as trivalent, with its 4f electrons held in the core, so their moment and levels are left out. Its PAW file is pslibrary's, regenerated with an added f projector that was set by agreement with VASP.", "The gap in r²SCAN is usually too narrow, but the 4f levels that are left out, above all Pr's and Tb's, can really lie inside a wide gap, and make the real one narrower still."], "caution": "Some of these results are doubtful; see the notes after them.", "values": {"mean_surface_energy_J_per_m2": null, "ionisation_energy_eV": null, "electron_affinity_eV": null}, "structure": {"cell": {"a": 11.202, "b": 21.241, "c": 12.25}, "sites": [["K", "16b", 0.057, 0.1019, 0], ["Nd", "8a", 0, 0, 0.5156], ["N", "8a", 0, 0, 0.7678], ["N", "16b", 0.0106, 0.24, 0.3253], ["N", "16b", 0.0571, 0.0742, 0.3084], ["H", "16b", 0.0364, 0.3543, 0.9734], ["H", "16b", 0.0651, 0.141, 0.5558], ["O", "8a", 0, 0, 0.8685], ["O", "16b", 0.012, 0.3777, 0.0379], ["O", "16b", 0.0294, 0.2114, 0.7775], ["O", "16b", 0.0437, 0.4549, 0.2141], ["O", "16b", 0.0487, 0.4394, 0.8373], ["O", "16b", 0.0667, 0.2999, 0.8566], ["O", "16b", 0.0772, 0.1019, 0.2222], ["O", "16b", 0.1172, 0.232, 0.3407], ["O", "16b", 0.1101, 0.3085, 0.6219]], "relaxed_in": "r²SCAN", "starting_structure": "a calculated one from the Materials Project", "slab": {"atoms": 174, "thickness_A": 23.1, "surface_cell": {"a": 8.3, "b": 12.01, "gamma": 108.3}}}, "ground_state": {"method": "r²SCAN", "program": "our DFT code", "energy_above_hull_meV_per_atom": 0, "magnetic_order_without_4f_moments": "none"}, "notes_on_the_results": {"notes": ["As cut, the slab has an electric field inside, from a polar cut or from charge that passes between its sides, and it wasn't relaxed. Another termination of this face needn't have one. Such a field tilts a slab's levels, and makes its energy depend on its thickness. So its figures are unreliable, and none is given as a value."], "on_the_method": {"known_error": "None applies, since it gives no value."}}, "run_times": {"this_property": ["The learned potential PET-OMat, first guess at the structure, which DFT may not use (58 atoms): 28 s on 4 vCPUs (Intel Xeon).", "The learned potential PET-OMat, screening and relaxations of candidate slabs, 5 runs: from 4.3 min (at most 128 atoms, 1 face) to 16 min (at most 200 atoms, 6 faces) on 16 vCPUs (AMD EPYC), summing to 47 min.", "Our DFT code, r²SCAN relaxation in a fixed cell, 4 runs (4 k-points, cell with vacuum): from 28 s (58 atoms, 6 steps) to 3.9 min (290 atoms, 7 steps) on 16 vCPUs (AMD EPYC), summing to 7.4 min.", "Our DFT code, r²SCAN single point, 17 runs: from 15 s (58 atoms, 4 k-points, cell with vacuum) to 9.2 min (174 atoms, 35 k-points, cell with vacuum) on 16 vCPUs (AMD EPYC), summing to 38 min.", "Our DFT code, r²SCAN single point (58 atoms, 16 k-points): 19 s on 4 vCPUs (AMD EPYC).", "Our DFT code, r²SCAN single point with band energies, 2 runs (cell with vacuum): 2.3 min (116 atoms, 9 k-points, bands at 20 k-points) and 6.3 min (290 atoms, 4 k-points, bands at 12 k-points) on 16 vCPUs (AMD EPYC).", "Our DFT code, r²SCAN single point with band energies, 2 runs (58 atoms, bands at 1 k-point): 34 s (9 k-points) and 39 s (12 k-points) on 4 vCPUs (AMD EPYC).", "Our DFT code, HSE06 single point with band energies (58 atoms, 9 k-points, bands at 1 k-point): 3.5 min on 16 vCPUs (AMD EPYC).", "Our DFT code, HSE06 single point (174 atoms, 1 k-point, cell with vacuum): 32 min on 32 vCPUs (AMD EPYC).", "Our DFT code, HSE06 single point (58 atoms, 4 k-points, cell with vacuum): 13 min on 16 vCPUs (AMD EPYC).", "Together these used 48 vCPU-hours.", "These runs were for 5 cuts of its faces together."]}}